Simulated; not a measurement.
{"formula": "Tl2AgPdCl6", "space_group": "I4/m", "property": "Bader charges", "method": {"name": "r²SCAN+rVV10, with Bader's analysis of the density", "program": "our DFT code", "known_error": "In our tests on over 100 crystals, our DFT code's and VASP's mean charges of an element differed by 0.01 e in the median, and by about 0.3 e at most, in perchlorates, where our DFT code's match a calculation with all the electrons."}, "notes": ["A Bader charge is not an oxidation state: in a salt it's usually smaller, and in an alloy it also counts how the atoms share the space.", "Our own script averages the atoms' charges, and gives any maximum of the density on a bond between two like atoms of a non-metal or metalloid to those atoms.", "Electrons between the atoms, as in an electride, count as an atom's unless the density has a maximum there.", "The values leave out spin–orbit coupling.", "The remaining notes are on the crystal's structure and ground state.", "Without a U, r²SCAN+rVV10 can turn an insulating oxide or halide with moments into a metal.", "r²SCAN+rVV10 can give a metal moments that are too large, or that the real one lacks, and can choose the wrong order."], "structure": {"cell": {"a": 7.002, "c": 9.989}, "sites": [["Tl", "4d", 0, 0.5, 0.25], ["Ag", "2a", 0, 0, 0], ["Pd", "2b", 0, 0, 0.5], ["Cl", "4e", 0, 0, 0.2582], ["Cl", "8h", 0.2346, 0.2804, 0]], "relaxed_in": "r²SCAN+rVV10", "starting_structure": "a calculated one from the Open Quantum Materials Database"}, "values": {"mean_charges_e": {"Tl": 0.8, "Ag": 0.75, "Pd": 0.88, "Cl": -0.54}, "mean_basin_volumes_Å3": {"Tl": 30.4, "Ag": 16.1, "Pd": 13.9, "Cl": 25.7}}, "ground_state": {"method": "r²SCAN+rVV10", "program": "our DFT code", "energy_above_hull_meV_per_atom": 0, "magnetic_order": "ferromagnetic"}, "run_times": {"this_property": ["Our DFT code, r²SCAN+rVV10 single point with Bader charges (10 atoms, 432 k-points, spin-polarised): 21 s on 16 vCPUs (AMD EPYC)."]}}